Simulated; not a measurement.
{"formula": "Ba2ZrTaO6", "space_group": "Fm-3m", "property": "surface energy and work function", "of": {"face": "(1 1 0)", "termination": "half a plane of O, with Ba2ZrTaO2 at 1.43 Å beneath it as cut"}, "method": {"name": "r²SCAN on a slab", "program": "dft", "known_error": "In our r²SCAN tests, work functions were 0.2 eV too low on average and up to 0.7 (37 faces of 16 crystals), and five elements' mean surface energies within 21% of measurement; compounds' are untested."}, "notes": ["The surface stress is rough: in our test on one face of a metal, it went from 0.8 to 1.9 N/m with the mesh and the thickness.", "The cut leaves half of one plane on each side, and a face that ends in a whole plane can have very different values.", "The cut breaks 24.7 Ba–O (2.93 Å) and 8.2 Zr–O (2.13 Å) bonds per nm², for the two new faces together.", "The slab is bare and stoichiometric. A learned potential (PET-OMat) chose its cut and starting positions, from which r²SCAN relaxed it. A reconstruction may have been missed, and no other thickness was tried.", "The values leave out spin–orbit coupling."], "caution": "Some of these results are doubtful; see the notes after them.", "structure": {"cell": {"a": 8.297}, "sites": [["Ba", "8c", 0.25, 0.25, 0.25], ["Zr", "4a", 0, 0, 0], ["Ta", "4b", 0.5, 0.5, 0.5], ["O", "24e", 0.2561, 0, 0]], "relaxed_in": "r²SCAN", "starting_structure": "a calculated one from the Open Quantum Materials Database", "slab": {"atoms": 40, "thickness_A": 11.7, "surface_cell": {"a": 5.87, "b": 8.3, "gamma": 90.0}}}, "values": {"surface_energy_J_per_m2": 1.49, "work_function_eV": 3.56, "tensile_surface_stress_averaged_over_directions_N_per_m": -0.6, "outer_atoms_move_out_from_slab_middle_A": {"O": -0.25}}, "ground_state": {"method": "r²SCAN", "program": "dft", "energy_above_hull_meV_per_atom": 15, "magnetic_order": "none"}, "notes_on_the_results": {"notes": ["Those differ slightly, which adds to the error of any difference between the runs, and can by itself fail a check.", "Another cut of this face gives 1.45 J/m²."]}, "run_times": {"this_property": ["The learned potential PET-OMat, first guess at the structure, which DFT may not use (10 atoms): 11 s on 4 vCPUs (AMD EPYC).", "The learned potential PET-OMat, screening and relaxations of candidate slabs, 3 runs (at most 112 atoms): from 46 s (1 face) to 2.7 min (8 faces) on 16 vCPUs, summing to 4.6 min.", "r²SCAN relaxation in a fixed cell (30 atoms, 49 k-points, cell with vacuum, 5 steps): 2.7 min on 16 vCPUs (Intel Xeon).", "r²SCAN single point (30 atoms, 100 k-points, cell with vacuum): 65 s on 16 vCPUs (Intel Xeon).", "r²SCAN single point, 2 runs (10 atoms): 71 s (1,600 k-points) and 2.4 min (1,610 k-points) on 4 vCPUs (Intel Xeon).", "r²SCAN single point, 5 runs: from 41 s (40 atoms, 70 k-points, cell with vacuum) to 2.2 min (60 atoms, 60 k-points, cell with vacuum) on 16 vCPUs (Intel Xeon), summing to 6.7 min.", "r²SCAN relaxation in a fixed cell, 4 runs (cell with vacuum): from 16 s (30 atoms, 49 k-points, 6 steps) to 52 s (60 atoms, 28 k-points, 7 steps) on 16 vCPUs, summing to 2.3 min.", "Together these used 4.9 vCPU-hours.", "These runs were for 5 cuts of its faces together."]}}